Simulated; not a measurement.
{"formula": "RbRaNbS4", "space_group": "P2_1/m", "property": "refractive index and optical absorption", "method": {"name": "r²SCAN+rVV10 by independent particles, moved to HSE06's gap, without excitons, local fields, phonons or spin–orbit coupling", "program": "dft", "known_error": "In our tests on 54 crystals with direct gaps over 1.2 eV, it missed the refractive index measured below the gap by 3% on average, while Abbe numbers were about a quarter too high, and absorption near the edge was often only half the measured."}, "notes": ["The onsets share the error of HSE06's gap. In our tests on 150 semiconductors to which it gave 1 to 4 eV, HSE06 missed the measured gap by 0.3 eV on average, and was up to about 1 eV too narrow in ionic ones.", "The remaining notes are on the crystal's structure and ground state.", "Nearly all the compounds of Ra from which the hull is built are copies of like elements' compounds, so a missing competing phase is likelier than usual.", "The gap in r²SCAN+rVV10 is typically 20 to 30% too narrow, by our tests."], "values": {"refractive_index_at_long_wavelengths": 2.17, "electronic_permittivity": 4.73, "refractive_index_at_589_nm": 2.3, "refractive_index_at_589_nm_by_polarisation": {"nearly perpendicular to the ab plane": 2.25, "along b": 2.31, "at 7° from a": 2.34}, "birefringence_at_long_wavelengths": 0.077, "birefringence_at_589_nm": 0.095, "abbe_number": 12, "onset_of_direct_absorption_at_1_per_μm_eV": 3.47, "onset_above_band_gap_eV": 0.24, "onset_of_direct_absorption_at_10_per_μm_eV": 3.61, "direct_absorption_at_589_nm_per_μm": 0, "efficiency_of_an_ideal_solar_cell_0.5_μm_thick_by_direct_absorption_percent": 1.4}, "structure": {"cell": {"a": 7.173, "b": 6.984, "c": 9.264, "beta": 108.41}, "sites": [["Rb", "2e", 0.1905, 0.25, 0.422], ["Ra", "2e", 0.276, 0.25, 0.9572], ["Nb", "2e", 0.6929, 0.25, 0.7865], ["S", "2e", 0.8591, 0.25, 0.0429], ["S", "2e", 0.9046, 0.25, 0.6487], ["S", "4f", 0.5099, 0.0071, 0.2638]], "relaxed_in": "r²SCAN+rVV10", "starting_structure": "a guess, made by putting other elements into another crystal's structure, with its cell estimated from like compounds, by learned potentials and a fit to DFT's volumes"}, "ground_state": {"method": "r²SCAN+rVV10", "program": "dft", "energy_above_hull_meV_per_atom": 0, "magnetic_order": "none"}, "notes_on_the_results": {"notes": ["Every transition is moved up by 0.62 eV, which makes the least direct gap 3.27 eV, as in HSE06. The band gap in HSE06 is 3.23 eV, and without phonons nothing is absorbed between the two.", "The transition across r²SCAN+rVV10's least direct gap, at Γ, is forbidden or nearly so: its Kane energy 2|p|²/m is under 0.01 eV. The first transition at that point whose mean Kane energy is 1 eV or more lies 0.41 eV higher.", "Some polarisation reaches 1 per μm at 3.45 eV, and at 3.60 eV all of them do, a spread of 0.16 eV. The first polarisation lies along b and the last at 42° from a, 90° apart.", "Up to 10 eV, the mean ε₂, smoothed by 0.1 eV, has peaks of 5.5 at 4.1 eV, 6.1 at 4.8 eV, 5.8 at 6.5 eV and 4.1 at 8.9 eV."]}, "run_times": {"this_property": ["HSE06 single point with band energies (14 atoms, 24 k-points, bands at 6 k-points): 32 s on 32 vCPUs (Intel Xeon).", "r²SCAN+rVV10 single point with independent-particle optics, 2 runs (14 atoms, 36 k-points): 92 s (1 k-point for the optics, 52 empty bands) and 17 min (97 empty bands, k·p interpolation between the k-points) on 4 vCPUs (Intel Xeon).", "Together these used 89 vCPU-minutes."]}}